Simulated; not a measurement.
{"formula": "InS", "space_group": "R3m", "property": "band gap", "method": {"name": "HSE06, without phonons or spin–orbit coupling, but for the values that name the coupling", "program": "dft", "known_error": "In our tests on 150 semiconductors to which it gave 1 to 4 eV, HSE06 missed the measured gap by 0.3 eV on average, and was up to about 1 eV too narrow in ionic ones."}, "notes": ["HSE06's band edges were sought on its k-mesh, at points where the ground state's bands lie at or near their edges, and where its own levels pointed to a narrower gap. So a place that symmetry doesn't fix is usually taken from those bands, and is only rough.", "In our tests on 16 gaps under 4 eV, HSE06 with the coupling was 0.2 eV narrower than measured on average, and it can be 1 eV narrower in an ionic crystal.", "Coordinates of k are in the reciprocal axes of the conventional cell."], "caution": "The crystal's structure or ground state is in some doubt; see the notes after the results.", "values": {"band_gap_eV": 1.16, "gap_type": "indirect", "valence_top_at": "zone-boundary point k = (0, 0, 1.5)", "conduction_bottom_at": "near k = (0.31, 0.32, 1.49)", "least_direct_gap_eV": 1.76, "least_direct_gap_at": "zone-boundary point k = (0, 0, 1.5)", "band_gap_with_spin_orbit_eV": 1.07}, "measured": ["Measured on InS (Pnnm): band gap 1.9 eV (single crystal, 300 K, optical measurements).", "Measured on InS (orthorhombic, Pnnm): band gap 2.07 eV (4.2 K).", "Measured on InS (Pnnm): smallest direct gap 2.45 eV (single crystal, 290 K, electroreflectance).", "Measured on InS (β, orthorhombic): smallest direct gap 2.58 eV.", "Measured on InS (orthorhombic, Pnnm): smallest direct gap 2.58 eV (single crystal, 10 K, optical absorption)."], "structure": {"cell": {"a": 3.824, "c": 22.914}, "sites": [["In", "3a", 0, 0, 0], ["In", "3a", 0, 0, 0.1778], ["S", "3a", 0, 0, 0.3916], ["S", "3a", 0, 0, 0.5964]], "relaxed_in": "r²SCAN", "starting_structure": "a calculated one from the Alexandria database"}, "ground_state": {"method": "r²SCAN", "program": "dft", "energy_above_hull_meV_per_atom": 98, "band_gap_eV": 0.85, "magnetic_order": "none"}, "notes_on_the_results": {"notes": ["The gap with spin–orbit coupling is HSE06's, less the 0.09 eV that the coupling takes from the gap in r²SCAN on this structure.", "The remaining notes are on the crystal's structure and ground state.", "The crystal lies 98 meV per atom above another structure of this formula, one built by analogy with a form of InSe, in space group P6_3/mmc.", "Another structure of this formula, a measured one (COD 1540925) in space group Pnnm, lies 94 meV per atom below the crystal."]}, "run_times": {"this_property": ["HSE06 single point with band energies (4 atoms, 196 k-points, bands at 7 k-points): 18 s on 16 vCPUs (AMD EPYC).", "r²SCAN+SOC single point with band energies (4 atoms, 196 k-points, with a search for the band edges over many further k-points): 9 s on 16 vCPUs (AMD EPYC).", "Together these used 7.2 vCPU-minutes.", "Of these, the runs added for a study of the band edges with spin–orbit coupling (methods run: r²SCAN+SOC) used 2.4 vCPU-minutes.", "A calculation may also rest on runs that weren't added for it."]}}